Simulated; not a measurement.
{"formula": "Sc5RhCu4", "space_group": "P4/mmm", "property": "Bader charges", "method": {"name": "r²SCAN, with Bader's analysis of the density", "program": "our DFT code", "known_error": "In our tests on over 100 crystals, our DFT code's and VASP's mean charges of an element differed by 0.01 e in the median, and by about 0.3 e at most, in perchlorates, where our DFT code's match a calculation with all the electrons."}, "notes": ["Sites are numbered by element in the order of the structure's list, and are given only where an element's atoms differ by 0.05 e or more.", "A Bader charge is not an oxidation state: in a salt it's usually smaller, and in an alloy it also counts how the atoms share the space.", "Our own script averages the atoms' charges, and gives any maximum of the density on a bond between two like atoms of a non-metal or metalloid to those atoms.", "Electrons between the atoms, as in an electride, count as an atom's unless the density has a maximum there."], "values": {"mean_charges_e": {"Sc": 1.51, "Rh": -1.74, "Cu": -1.46}, "charges_of_unlike_sites_e": {"Sc1": 1.49, "Sc2": 1.5, "Sc3": 1.54, "Cu1": -1.49, "Cu2": -1.43}, "mean_basin_volumes_Å3": {"Sc": 11.3, "Rh": 24.3, "Cu": 22.0}}, "structure": {"cell": {"a": 3.22, "c": 16.279}, "sites": [["Sc", "1a", 0, 0, 0], ["Sc", "2g", 0, 0, 0.2004], ["Sc", "2g", 0, 0, 0.4012], ["Rh", "1d", 0.5, 0.5, 0.5], ["Cu", "2h", 0.5, 0.5, 0.0987], ["Cu", "2h", 0.5, 0.5, 0.3008]], "relaxed_in": "r²SCAN", "starting_structure": "a calculated one from the Alexandria database"}, "ground_state": {"method": "r²SCAN", "program": "our DFT code", "energy_above_hull_meV_per_atom": 5, "magnetic_order": "none"}, "run_times": {"this_property": ["Our DFT code, r²SCAN single point with Bader charges (10 atoms, 484 k-points): 27 s on 4 vCPUs (AMD EPYC)."]}}